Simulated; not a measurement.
{"formula": "WMo2Se4S2", "space_group": "P3m1", "property": "Seebeck coefficient against doping and temperature", "of": {"carriers": "holes"}, "method": {"name": "Boltzmann equation at a constant relaxation time, on r²SCAN's bands with spin–orbit coupling and without rVV10", "program": "The DFT code and BoltzTraP2 26.3.1", "known_error": "In our tests on 18 doped crystals with gaps under 1 eV in r²SCAN, it missed 76 measured coefficients by 24 μV/K in the median, and nine in ten by under 100. Our checks add no k-points between the lines that a note describes, so a value can occasionally be off by several times what they show, above all where many bands cross near an edge, as in a supercell."}, "notes": ["Each mass is that of one parabolic band with as many holes and the same conductivity or Seebeck coefficient. Those are of the holes alone, and count the undoped crystal's own among them.", "The values without an axis are for grains of all orientations side by side.", "While one sign of carrier conducts, the coefficient depends on how the relaxation time changes with energy, and not on its length. The second set of values has scattering in proportion to the density of states, which in doped crystals missed measurements by more, nearly always falling short, and sometimes had the wrong sign.", "Doping only moves the Fermi level in the static crystal's bands, which is crude at 10²¹ per cm³. Phonon drag and polarons are left out, and whether the crystal can be so doped or so heated isn't calculated."], "caution": "Some of these results are doubtful; see the notes after them.", "structure": {"cell": {"a": 3.255, "c": 19.965}, "sites": [["W", "1a", 0, 0, 0], ["Mo", "1a", 0, 0, 0.3498], ["Mo", "1b", "1/3", "2/3", 0.6801], ["Se", "1a", 0, 0, 0.5962], ["Se", "1a", 0, 0, 0.7639], ["Se", "1b", "1/3", "2/3", 0.2659], ["Se", "1b", "1/3", "2/3", 0.4337], ["S", "1b", "1/3", "2/3", 0.0769], ["S", "1b", "1/3", "2/3", 0.9231]], "relaxed_in": "r²SCAN+rVV10", "starting_structure": "a calculated one from the Alexandria database"}, "values": {"net_doping_per_cm3": [1e+18, 1e+19, 1e+20, 1e+21], "seebeck_coefficient_microvolt_per_K": {"300 K": [479, 284, 120, 46], "600 K": [595, 402, 222, 91], "900 K": [141, 462, 287, 131]}, "seebeck_coefficient_with_scattering_by_density_of_states_microvolt_per_K": {"300 K": [432, 239, 73, 18], "600 K": [515, 323, 138, 33], "900 K": [-129, 353, 192, 54]}, "seebeck_coefficient_by_axis_microvolt_per_K": {"a": {"300 K": [491, 296, 128, 47], "600 K": [603, 410, 226, 95], "900 K": [110, 466, 292, 135]}, "c": {"300 K": [435, 237, 61, 39], "600 K": [550, 355, 190, 58], "900 K": [533, 435, 253, null]}}, "conductivity_over_relaxation_time_1e18_per_ohm_m_s": {"300 K": [0.028, 0.27, 2.5, 23], "600 K": [0.025, 0.25, 2.4, 21], "900 K": [0.051, 0.23, 2.3, 20]}, "conductivity_over_relaxation_time_by_axis_1e18_per_ohm_m_s": {"a": {"300 K": [0.033, 0.33, 3.3, 30], "600 K": [0.032, 0.32, 3.2, 29], "900 K": [0.071, 0.31, 3.0, 27]}, "c": {"300 K": [0.017, 0.17, 0.94, 8.7], "600 K": [0.01, 0.1, 0.83, 6.6], "900 K": [0.011, 0.078, 0.71, 5.2]}}, "undoped_seebeck_coefficient_microvolt_per_K": {"600 K": -313, "900 K": -216}, "undoped_seebeck_coefficient_with_scattering_by_density_of_states_microvolt_per_K": {"600 K": -480, "900 K": -376}, "undoped_seebeck_coefficient_by_axis_microvolt_per_K": {"a": {"600 K": -364, "900 K": -242}, "c": {"600 K": 812, "900 K": 421}}, "undoped_conductivity_over_relaxation_time_1e18_per_ohm_m_s": {"600 K": 0.0023, "900 K": 0.054}, "undoped_conductivity_over_relaxation_time_by_axis_1e18_per_ohm_m_s": {"a": {"600 K": 0.0033, "900 K": 0.078}, "c": {"600 K": 0.0003, "900 K": 0.0066}}, "undoped_carriers_of_each_sign_per_cm3": {"600 K": 2.8e+16, "900 K": 7.1e+17}, "fermi_level_below_the_valence_band_top_eV": {"300 K": [-0.08, -0.02, 0.07, 0.27], "600 K": [-0.22, -0.1, 0.04, 0.26], "900 K": [-0.37, -0.21, -0.02, 0.23]}, "conductivity_mass_in_electron_masses": {"300 K": [1.0, 1.0, 1.1, 1.2], "600 K": [1.1, 1.1, 1.2, 1.3], "900 K": [1.2, 1.2, 1.2, 1.4]}, "seebeck_mass_in_electron_masses": {"300 K": [0.9, 0.9, 0.97, 1.5], "600 K": [1.1, 1.1, 1.2, 1.6], "900 K": [1.4, 1.4, 1.4, 1.7]}, "highest_power_factor_over_relaxation_time_1e10_W_per_m_K2_s": {"300 K": 6.7, "600 K": 19, "900 K": 34}, "doping_at_that_power_factor_per_cm3": {"300 K": 5e+20, "600 K": 6e+20, "900 K": 1e+21}, "seebeck_coefficient_at_that_power_factor_microvolt_per_K": {"300 K": 78, "600 K": 117, "900 K": 131}, "with_a_coefficient_of_at_least_100_microvolt_per_K": {"highest_power_factor_over_relaxation_time_1e10_W_per_m_K2_s": {"300 K": 4.3}, "doping_at_that_power_factor_per_cm3": {"300 K": 2e+20}, "seebeck_coefficient_at_that_power_factor_microvolt_per_K": {"300 K": 101}}, "gap_of_these_bands_eV": 0.8}, "ground_state": {"method": "r²SCAN+rVV10", "program": "dft", "energy_above_hull_meV_per_atom": 21, "magnetic_order": "none"}, "notes_on_the_results": {"notes": ["The undoped crystal's own electrons and holes change the coefficient by 10 μV/K or more up to 10¹⁹ per cm³ at 900 K, and the second set's often at heavier doping and lower temperature too. Those values hang on the gap, and on giving electrons and holes the same relaxation time. r²SCAN usually makes a gap too narrow. HSE06 gives these bands a gap of 1.13 eV.", "The bands have a gap of 0.80 eV, against a gap of 0.84 eV without spin–orbit coupling.", "The sums count the calculated bands' states within 1.2 eV of the band edges, with BoltzTraP2's limit on the Fermi function's argument (fd._FD_XMAX) set to 60. For the second set, our script finds the mean squared velocity at each energy in bins of 0.005 meV, on up to eight randomly shifted k-meshes.", "BoltzTraP2 interpolated the bands from 323 k-points that symmetry leaves distinct, and misses further points near the edges by about 1 meV. The crystal's lattice planes lie up to 20.0 Å apart, so each k-point near a band edge was put on a line of 16 across the zone, at right angles to those planes. As a check, the sums were repeated with lines of half as many, and with a Fourier series that is smoother from one line to the next, each time with other random shifts. That changes the given tables of Seebeck coefficients and conductivities by 4% or less, with a coefficient's size taken as at least 86 μV/K and at most 500. Any that it changes by over 5%, or doesn't give, is null, as is an axis's coefficient wherever its conductivity is. So is any mass or power factor that rests on one, or itself changes by over 10%, or whose best doping isn't settled.", "The undoped values hang on the gap, and the coefficient above all on the assumption that electrons and holes have the same relaxation time. At 600 K they hold only for a perfect crystal, since a real one's defects can outnumber so few carriers. At 300 K so few carriers cross the gap that they aren't given.", "The highest power factor is sought among the dopings of 10¹⁷ to 10²¹ per cm³ that give the coefficient the carriers' own sign, and leave the Fermi level within 0.5 eV of the gap. At 900 K it is still rising at one of those limits. At 300 K its coefficient is under 100 μV/K in size, so the carriers' own conduction of heat would leave a poor thermoelectric.", "The remaining notes are on the crystal's structure and ground state.", "At its size, the gap in r²SCAN+rVV10 is typically 20 to 40% too narrow, by our tests, and can be under half the real one."]}, "run_times": {"this_property": ["r²SCAN single point, 2 runs (9 atoms): 11 s (98 k-points) and 17 s (288 k-points) on 4 vCPUs (AMD EPYC).", "r²SCAN single point with band energies, 2 runs (9 atoms, 144 k-points): 12 s (bands at 21 k-points) and 30 s (bands at 105 k-points) on 4 vCPUs (AMD EPYC).", "r²SCAN+SOC single point with band energies, 3 runs (9 atoms, 144 k-points): from 13 s (bands at 10 k-points) to 27 s (bands at 55 k-points) on 16 vCPUs (AMD EPYC), summing to 61 s.", "r²SCAN+SOC single point with band energies, 2 runs (9 atoms, 144 k-points, bands at 129 k-points): 3.6 to 5.7 min each on 4 vCPUs (Intel Xeon).", "BoltzTraP2, band interpolation and Boltzmann transport, 3 runs (9 atoms, 16 bands): from 22 s (167 irreducible k-points) to 70 s (323 irreducible k-points) on 4 vCPUs (Intel Xeon), summing to 2.4 min.", "Together these used 68 vCPU-minutes."]}}